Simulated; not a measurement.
{"formula": "Sr3Zn3Ge2", "space_group": "Cmcm", "property": "electric field gradients and quadrupole couplings", "method": {"name": "r²SCAN", "program": "dft", "known_error": "In our tests on 74 crystals, 83 quadrupole couplings of various elements lay typically 10% from the measured ones, and within 25% four times in five, though small ones can be far off."}, "notes": ["The gradients are for atoms at rest. Vzz is the tensor's principal value of largest size. A coupling is the size of eQVzz/h, for the isotope's tabulated quadrupole moment Q (Stone, IAEA, INDC(NDS)-0833, 2021). A site's number counts its element's sites in the structure's order."], "caution": "Some of these results are doubtful; see the notes after them.", "values": {"sites": {"Sr1": {"Vzz_1e21_V_per_m2": 3.36, "asymmetry": 0.69, "isotope": "87Sr", "quadrupole_coupling_size_MHz": 24.8, "highest_NQR_line_MHz": 3.96}, "Sr2": {"Vzz_1e21_V_per_m2": -2.98, "asymmetry": 0.35, "isotope": "87Sr", "quadrupole_coupling_size_MHz": 22.0, "highest_NQR_line_MHz": 3.62}, "Zn1": {"Vzz_1e21_V_per_m2": 5.36, "asymmetry": 0.09, "Vzz_axis": "along a", "isotope": "67Zn", "quadrupole_coupling_size_MHz": 15.8, "highest_NQR_line_MHz": 4.74}, "Zn2": {"Vzz_1e21_V_per_m2": 10.3, "asymmetry": 0.16, "Vzz_axis": "at 88° to its shortest bond (to Ge)", "isotope": "67Zn", "quadrupole_coupling_size_MHz": 30.3, "highest_NQR_line_MHz": 9.03}, "Ge": {"Vzz_1e21_V_per_m2": 6.1, "asymmetry": 0.09, "isotope": "73Ge", "quadrupole_coupling_size_MHz": 28.9, "highest_NQR_line_MHz": 4.81}}}, "structure": {"cell": {"a": 4.315, "b": 11.81, "c": 16.49}, "sites": [["Sr", "4c", 0, 0.0625, 0.25], ["Sr", "8f", 0, 0.3526, 0.0908], ["Zn", "4c", 0, 0.7741, 0.25], ["Zn", "8f", 0, 0.0728, 0.0567], ["Ge", "8f", 0, 0.3558, 0.6141]], "relaxed_in": "r²SCAN", "starting_structure": "a calculated one from the Alexandria database"}, "ground_state": {"method": "r²SCAN", "program": "dft", "energy_above_hull_meV_per_atom": 65, "magnetic_order": "none"}, "notes_on_the_results": {"notes": ["At Sr1, Sr2 and Ge, a coarser mesh of k-points may change the gradient by up to a quarter, or by 0.04 × 10²¹ V/m² where it is small."]}, "run_times": {"this_property": ["r²SCAN single point with electric field gradients, 2 runs (16 atoms): 24 s (216 k-points) and 63 s (480 k-points) on 16 vCPUs (Intel Xeon)."]}}